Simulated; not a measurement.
{"step": "SiH3CH3* → CH3* + SiH3*", "covered_by": "Ni*, 18 in the cell, or 15.6 a nm²", "face": "NiSi₂(111)", "about": "Part of a network of reactions for the thermal atomic layer deposition of NiSi2 on itself. The slab was cut from the crystal at rev-vdW-DF2's lattice (a = 5.437 Å), and is 10.9 Å thick, with its lowest 50% of atoms held and Si outermost. In rev-vdW-DF2 it had the lowest surface energy of 18 endings of 9 low-index faces that aren't polar, each in its smallest cell, at chemical potentials midway between those of the film's equilibria with its two neighbouring solids. In rev-vdW-DF2's tests of this slab with Cl, CO and an adatom, a finer k-mesh than the energies' moved an energy of adsorption by up to 0.02 eV (2.5%), a wider cell (where the site was the same) by 0.009 eV (1.1%), and more held layers by 0.01 eV (1.2%), where the percentages are of those energies' mean size.", "method": "Plane-wave PAW DFT in our DFT code. rev-vdW-DF2 made the structures and vibrations, from starts that learned potentials proposed, and r²SCAN+rVV10, optB88-vdW and RPBE are single points on those structures. optB88-vdW is close kin to rev-vdW-DF2, so their agreement shows little. RPBE has no dispersion, so it binds large fragments too weakly, to the slab and to each other. A star marks what is adsorbed. Energies are electronic, with no zero-point energy unless they say so. PET-MAD ran with D3 dispersion. The slab is Ni36Si72, with its lowest 54 atoms held, in a cell of 1.15 nm² by 30 Å, with a dipole correction. Its k-mesh is 2×2 shifted for structures and 3×3 shifted for energies, which are extrapolated from a Gaussian smearing of 0.2 eV. Each energy had a search for lower electronic states. rev-vdW-DF2's also tested for a magnet, and the other methods have spin only where it found one. But r²SCAN+rVV10, which favours magnets, was tried with spin on this layer in any case. In a bond or a structure the slab's atoms are marked (s) and the layer's (l), and z is from the slab's highest atom under the layer alone. Atoms count as bonded within 1.22 times the sum of their covalent radii plus 0.1 Å, and hollows of different stacking aren't told apart. Wavenumbers are with the slab held still, so by the reduced mass the stretch of a bond to one of its atoms is too low, by up to about half where that atom is much the lighter. The layer is held still too, so the stretch of a heavy atom's bond to one of its light atoms can be several times too low. The layer serves as the surface. Its atoms stay near their places in the lowest arrangement found in which all touch the slab, and none of the slab's moves by over about 1.8 Å. Each energy is taken against that layer alone. Whatever the equation names is added to the whole layer. Whether such a layer would form, or last at a process's temperature, isn't tested here. Each reactant and product is at its lowest found, in a cell of its own with the whole layer.", "the_layer_alone_in_rev-vdW-DF2": {"copies_by_their_bonds": {"Ni to 3 Ni and 4 Si": 9, "Ni to 1 Ni and 3 Si": 9}, "contacts_of_bonding_length_between_copies": {"Ni–Ni": 27}, "it_rebuilds_the_face": "It moves atoms of the slab by up to about 1.4 Å."}, "search": "The learned potential PET-MAD began 18 scans and 40 guesses with the bonds half made, and refined the lowest. DFT tried 2 of its lowest paths, and a lower one may exist. Moves between sites are taken to be faster than the step.", "known_errors": ["Against 15 barriers of small molecules on Ru, Rh, Ir and NiAl, derived from measurements (three are those of functionals that match molecular beams, one of them RPBE), the mean absolute error was 0.41 eV (46% of the mean size) in rev-vdW-DF2, 0.50 (55%) in r²SCAN+rVV10, 0.35 (39%) in optB88-vdW and 0.16 (18%) in RPBE. On average rev-vdW-DF2 put the 7 from the gas 0.56 eV (77%) too low, the 5 splittings on the surface 0.29 eV (31%) too low and the 3 recombinations 0.28 eV (22%) too high. In rev-vdW-DF2, 29 differences between them of over 0.2 eV (0.87 on average) were 58% off, and 86% had the right sign. So rev-vdW-DF2 missed our pass mark (0.2 eV and 25%, with differences under 50% off and 85% right in sign). RPBE met it. Trends between faces are barely tested. No measured case had a halogen, a precursor or a large ligand, or was on Mo or a silicide.", "That check is of clean faces. Among spectators only two values were checked, water's binding among O on Ru and CO's barrier to burning among O on Rh (with 0.44 of a layer, against the measured 0.5), and the mean absolute error was 0.18 eV (20% of the mean size) in rev-vdW-DF2, 0.33 (37%) in r²SCAN+rVV10, 0.18 (21%) in optB88-vdW and 0.27 (30%) in RPBE. These are too few for a pass.", "A lower arrangement may exist. A fragment that is no step's reactant has seldom had such a start.", "Of 161 random states and tops on covered faces, a search twice as long from another seed found one lower by over 0.1 eV for 29 (18%), by 1.12 eV at most, and only a higher one for 25. It found one for 1 of the 2 that had none.", "In 14 random cases with no spin in the narrower cells, VASP's r²SCAN+rVV10 gave the saddles' heights over their two ends within 0.008 eV of this program's on average (1.0% of their mean size), and 0.04 eV at worst."], "outcome": "The top is a saddle that was converged on DFT's forces, with a negative curvature along its mode. DFT relaxations from its two sides gave the structures before and after it. Those could stop at 0.05 eV/Å, so either may be a shelf and no true minimum.", "top_above_the_reactants_eV": {"covered": {"rev-vdW-DF2": 0.78, "r²SCAN+rVV10": 0.76, "optB88-vdW": 0.85, "RPBE": 0.91, "range": "0.15 eV, 18% of their mean size (0.09 eV without RPBE)"}, "clean": {"rev-vdW-DF2": 1.59, "r²SCAN+rVV10": 1.58, "optB88-vdW": 1.68, "RPBE": 1.82}}, "top_above_the_free_molecule_eV": {"covered": {"rev-vdW-DF2": -0.83, "r²SCAN+rVV10": -1.2, "optB88-vdW": -0.54, "RPBE": 0.05, "range": "1.25 eV, 191% of their mean size (0.66 eV without RPBE)", "signs": "differ, but only by RPBE's"}, "clean": {"rev-vdW-DF2": 1.31, "r²SCAN+rVV10": 1.3, "optB88-vdW": 1.33, "RPBE": 1.96}}, "top_above_the_products_eV": {"covered": {"rev-vdW-DF2": 0.53, "r²SCAN+rVV10": 0.62, "optB88-vdW": 0.53, "RPBE": 0.53, "range": "0.09 eV, 16% of their mean size (0.09 eV without RPBE)"}, "clean": {"rev-vdW-DF2": 2.45, "r²SCAN+rVV10": 2.67, "optB88-vdW": 2.51, "RPBE": 2.49}}, "reaction_energy_eV": {"covered": {"rev-vdW-DF2": 0.25, "r²SCAN+rVV10": 0.14, "optB88-vdW": 0.32, "RPBE": 0.38, "range": "0.24 eV, 88% of their mean size (0.18 eV without RPBE)", "signs": "agree"}, "clean": {"rev-vdW-DF2": -0.86, "r²SCAN+rVV10": -1.09, "optB88-vdW": -0.84, "RPBE": -0.67}}, "rise_of_the_top_from_the_clean_face_eV": {"rev-vdW-DF2": -2.15, "r²SCAN+rVV10": -2.5, "optB88-vdW": -1.87, "RPBE": -1.92, "range": "0.63 eV, 30% of their mean size (0.63 eV without RPBE)", "signs": "agree"}, "rates": {"about": "By transition-state theory, at kT/h over the highest in free energy of the top and the two sides, with no tunnelling, diffusion or count of equivalent paths. Where two fragments meet, a constant is per site, and is to be multiplied by both coverages. The adsorbate's atoms vibrate harmonically on a rigid slab, with imaginary modes and those under 50 cm⁻¹ raised to that, which understates the entropy of what is loosely bound. They leave out the layer's own vibrations and the entropy of its arrangements.", "°C": [200, 300, 400], "forward": {"rev-vdW-DF2_zero_point_change_to_the_top_eV": -0.03, "rev-vdW-DF2_prefactor_over_the_top_at_300_°C_per_s": "2.7e+12", "log10_rate_constant_per_s": {"rev-vdW-DF2": [4.4, 5.8, 6.9], "r²SCAN+rVV10": [4.6, 6.0, 7.0], "optB88-vdW": [3.7, 5.2, 6.3], "RPBE": [3.1, 4.8, 5.9], "range": [1.5, 1.2, 1.1], "range_without_RPBE": [0.9, 0.8, 0.7]}}, "backward": {"rev-vdW-DF2_zero_point_change_to_the_top_eV": -0.01, "rev-vdW-DF2_prefactor_over_the_top_at_300_°C_per_s": "4.5e+12", "log10_rate_constant_per_s": {"rev-vdW-DF2": [7.0, 8.0, 8.8], "r²SCAN+rVV10": [6.1, 7.3, 8.1], "optB88-vdW": [7.0, 8.1, 8.8], "RPBE": [7.1, 8.1, 8.8], "range": [1.0, 0.8, 0.7], "range_without_RPBE": [0.9, 0.8, 0.7]}}, "from_the_gas": {"about": "Of an ideal gas that is trapped at every collision, and then either leaves or takes this step, on 15 sites a nm².", "collisions_per_site_and_s_at_10_Pa": [12000.0, 11000.0, 10000.0], "log10_chance_per_collision": {"rev-vdW-DF2": [0.0, 0.0, 0.0], "r²SCAN+rVV10": [0.0, 0.0, 0.0], "optB88-vdW": [0.0, 0.0, -0.1], "RPBE": [-3.9, -3.8, -3.6], "range": [3.9, 3.8, 3.6], "range_without_RPBE": [0.0, 0.0, 0.1]}}}, "in_rev-vdW-DF2": {"apart": {"SiH3CH3*": "Si to 3 Ni and 1 Si; H to 1 Ni (×3)", "CH3*": "C to 1 Ni", "SiH3*": "Si to 4 Ni and 3 Si; H to 1 Ni (×3)"}, "along_the_path": {"before": {"eV_against_the_top_on_the_structures_mesh": -0.54, "parting_C1–Si5_Å": 1.89, "bonded": "Si to 2 Ni and 1 Si; H to 1 Ni (×2)"}, "top": {"eV_against_the_top_on_the_structures_mesh": 0.0, "parting_C1–Si5_Å": 2.32, "bonded": "C to 1 Ni; Si to 4 Ni; H to 1 Ni (×2)"}, "after": {"eV_against_the_top_on_the_structures_mesh": -0.24, "parting_C1–Si5_Å": 3.13, "bonded": "C to 1 Ni; Si to 4 Ni; H to 1 Ni (×2)"}}, "at_the_top": {"bonds_to_the_slab_Å": {"C1–Ni(l)": [2.03], "Si5–Ni(l)": [2.33, 2.4, 2.41, 2.55], "H6–Ni(l)": [1.52], "H8–Ni(l)": [1.53]}, "own_bonds_Å": {"C1–H2": 1.1, "C1–H3": 1.1, "C1–H4": 1.1, "C1–Si5": 2.32, "Si5–H6": 1.84, "Si5–H7": 1.5, "Si5–H8": 1.82}, "bader_charge_e": 0.02, "bader_charges_e": {"C1": -0.36, "H2": 0.02, "H3": 0.02, "H4": 0.03, "Si5": 1.58, "H6": -0.33, "H7": -0.59, "H8": -0.35}, "work_function_eV": {"the_layer_alone": 4.96, "with_it": 4.79}, "wavenumbers_cm-1": "184i 68 144 179 244 254 310 319 394 468 601 685 741 837 880 1158 1377 1391 1777 1795 2082 2915 2999 3045", "structure_Å": "C1 0.00 0.00 2.77; H2 0.90 -0.21 3.36; H3 -0.90 -0.25 3.35; H4 -0.02 1.08 2.56; Si5 0.02 -2.13 1.85; H6 1.71 -2.84 2.11; H7 0.03 -2.45 3.31; H8 -1.63 -2.84 2.11; Ni(l) 0.02 -0.09 0.74; Ni(l) 0.02 -2.10 -0.70; Ni(l) -1.79 -3.13 0.62; Ni(l) 1.83 -3.13 0.62"}}, "notes": ["SiH3CH3* is bound differently on the clean face (no bond to the slab), so the two faces' values are of unlike states.", "The two faces' tops are bound in unlike ways, so their difference includes a change of path."], "run_times": ["a search for a fragment's layers with the learned potential PET-MAD (135 atoms): 3,081 s on 16 vCPUs (AMD EPYC).", "anneals by molecular dynamics, and relaxations with a learned potential, and not DFT (126 atoms): 50 s on one shared H100.", "relaxations with a learned potential, and not DFT (126 atoms): 1 s on one shared H100.", "rev-vdW-DF2 relaxation of a slab in our DFT code, 3 runs (126 atoms): 127 to 209 s each on 16 vCPUs (AMD EPYC).", "rev-vdW-DF2 single point on a slab in our DFT code, with a search for lower electronic states, 4 runs (126 to 134 atoms): 41 to 895 s each on 16 vCPUs (AMD EPYC, Intel Xeon).", "a search for a fragment's poses with the learned potential PET-MAD (134 atoms): 954 s on 16 vCPUs (Intel Xeon).", "a search for a step's saddles with the learned potential PET-MAD (134 atoms): 2,794 s on 16 vCPUs (Intel Xeon).", "rev-vdW-DF2 search for a saddle and its ends in our DFT code, with the learned potential PET-MAD choosing the steps (134 atoms): 991 s on 16 vCPUs (AMD EPYC).", "r²SCAN+rVV10 single point on a slab in our DFT code, with a search for lower electronic states, 2 runs (126 to 134 atoms): 431 to 452 s each on 16 vCPUs (Intel Xeon).", "optB88-vdW single point on a slab in our DFT code, with a search for lower electronic states, 2 runs (126 to 134 atoms): 58 to 110 s each on 16 vCPUs (AMD EPYC, Intel Xeon).", "RPBE single point on a slab in our DFT code, with a search for lower electronic states, 2 runs (126 to 134 atoms): 60 to 185 s each on 16 vCPUs (AMD EPYC, Intel Xeon).", "r²SCAN+rVV10 single point on a slab in our DFT code, with a search for lower electronic states, 2 runs (126 to 134 atoms): 510 to 729 s each on 32 vCPUs (AMD EPYC, Intel Xeon).", "rev-vdW-DF2 force constants of an adsorbate by finite differences in our DFT code, 2 runs (134 atoms): 1,026 to 1,436 s each on 16 vCPUs (Intel Xeon)."]}